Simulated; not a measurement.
{"series": "Wet etching by H₂O₂, as an oxidant, with 3 further water molecules: Al(OH)₂(H₂O) bound to an element of group V", "what_changes": "the group that leaves", "about": "These values are gathered from the members' own records, and the series may have further members that aren't given here. A pair of members is compared in the methods that have both. The methods disagree on it if two put it in opposite orders, each by more than any stated margin, and it's otherwise too close to tell if one is within that margin. Signs are counted likewise. A percentage is null where the mean size is within the margin. Agreement between methods doesn't show that they're right.", "quantities": [{"quantity": "the free-energy barrier at 25 °C, in kJ/mol, as the largest rise from the separate reactants, their complex or an intermediate", "methods_and_checks": ["Each cluster is a free molecule, whose name gives the bond that breaks after a dash, or as atoms 1 and 2 of its SMILES, and one step's rate isn't a film's etch rate. The functionals' values are def2-TZVPD single points by PySCF 2.15.1, in SMD water unless another continuum is named, on B3LYP-D4's structures, which a learned potential proposed, and with B3LYP-D4's vibrations. Any CCSD(T) is Psi4 1.11's DLPNO, with MP2's correction to the basis limit and ωB97M-V's solvation. The separate reactants are the cluster alone, and the etchant with its waters, each at 1 mol/L but for water, which is pure. Every method's barrier is along the path whose top is the lowest found by ωB97M-V, though it may start from a minimum beside that path, and every method's highest free energy is on that same path, which needn't be the lowest by the other methods. These calculations missed their check against measurements. ωB97M-V's barriers are 13 kJ/mol (17%) off on average for molecules in water, and order 49 of 53 clearly different pairs rightly, but its differences are about as far off as the measured ones are large. Against films' etch rates it's 27 kJ/mol (30%) off for Si, Ge and their compounds, and 44 (54%) too low for metals' oxides. It orders only 24 of 35 clear pairs of films rightly, and wrongly makes nitride faster than silica in dilute HF, and Ge slower than Si in H₂O₂.", "A metal starts with at most four neighbours here, fewer than it has in many solids, and so may react far more easily than its film. Its levels include its uptake of water, which is taken to be fast, so they aren't like for like with a nonmetal's. It can take up only the case's own few waters, which it shares with any second metal, so it may still have too few.", "In our oxidations by peroxides, ωB97M-V is on average 14 kJ/mol (about 12% of the barrier) above CCSD(T) at 100 highest saddles whose O–O is over 1.7 Å, by up to 49, but on average level with it at 292 shorter ones. So a barrier with a long O–O is probably too high, and its choice between two mechanisms with unlike O–O lengths is unreliable.", "The products' complex is the lowest oxidised form that was found, which may lie further steps beyond the last saddle."], "members": [{"member": "Al(OH)₂(H₂O)–NH₂", "note": "Oxidation in several steps. The cluster's form has NH₃(Al) and OH(Al) in place of the named form's NH₂(Al) and OH₂(Al), since none was found that is clearly lower by ωB97M-V.", "ωB97M-V": 150.7, "PBE0-D3(BJ)": 134.6, "r²SCAN-D4": 101.2, "LC-ωPBE-D3(BJ)": 175.5, "CCSD(T)": 152.7, "ωB97M-V in C-PCM": 140.2}, {"member": "Al(OH)₂(H₂O)–PH₂", "note": "Oxidation in several steps. Its record lists a doubt.", "ωB97M-V": 77.5, "PBE0-D3(BJ)": 55.2, "r²SCAN-D4": 35.0, "LC-ωPBE-D3(BJ)": 95.8, "CCSD(T)": 60.3, "ωB97M-V in C-PCM": 74.4}, {"member": "Al(OH)₂(H₂O)–AsH₂", "note": "Oxidation in several steps.", "ωB97M-V": 56.3, "PBE0-D3(BJ)": 49.5, "r²SCAN-D4": 21.9, "LC-ωPBE-D3(BJ)": 75.3, "ωB97M-V in C-PCM": 61.8}, {"member": "Al(OH)₂(H₂O)–SbH₂", "note": "Oxidation in several steps.", "ωB97M-V": 36.9, "PBE0-D3(BJ)": 33.7, "r²SCAN-D4": 22.5, "LC-ωPBE-D3(BJ)": 56.1, "ωB97M-V in C-PCM": 40.4}], "agreement": {"margin": 4.0, "all methods": {"on_each_member's_sign": {"agree": 4, "disagree": 0}, "on_each_pair's_order": {"agree": 5, "disagree": 0, "too_close_to_tell": 1}}, "PBE0-D3(BJ) against ωB97M-V": {"on_each_member's_sign": {"agree": 4, "disagree": 0}, "on_each_pair's_order": {"agree": 6, "disagree": 0}, "mean_difference": -12.1, "mean_absolute_difference_as_percent_of_the_mean_size": 15.1, "mean_absolute_difference_in_changes_between_members_as_percent_of_their_mean_size": 18.4}, "r²SCAN-D4 against ωB97M-V": {"on_each_member's_sign": {"agree": 4, "disagree": 0}, "on_each_pair's_order": {"agree": 5, "disagree": 0, "too_close_to_tell": 1}, "mean_difference": -35.2, "mean_absolute_difference_as_percent_of_the_mean_size": 43.8, "mean_absolute_difference_in_changes_between_members_as_percent_of_their_mean_size": 31.3}, "LC-ωPBE-D3(BJ) against ωB97M-V": {"on_each_member's_sign": {"agree": 4, "disagree": 0}, "on_each_pair's_order": {"agree": 6, "disagree": 0}, "mean_difference": 20.3, "mean_absolute_difference_as_percent_of_the_mean_size": 25.3, "mean_absolute_difference_in_changes_between_members_as_percent_of_their_mean_size": 5.4}, "ωB97M-V in C-PCM against ωB97M-V": {"on_each_member's_sign": {"agree": 4, "disagree": 0}, "on_each_pair's_order": {"agree": 6, "disagree": 0}, "mean_difference": -1.15, "mean_absolute_difference_as_percent_of_the_mean_size": 7.0, "mean_absolute_difference_in_changes_between_members_as_percent_of_their_mean_size": 15.1}, "CCSD(T) against ωB97M-V": {"on_each_member's_sign": {"agree": 2, "disagree": 0}, "on_each_pair's_order": {"agree": 1, "disagree": 0}, "mean_difference": -7.6, "mean_absolute_difference_as_percent_of_the_mean_size": 8.4, "mean_absolute_difference_in_changes_between_members_as_percent_of_their_mean_size": 26.2}}}, {"quantity": "the path's highest free energy above the separate reactants at 25 °C, in kJ/mol", "methods_and_checks": ["Each cluster is a free molecule, whose name gives the bond that breaks after a dash, or as atoms 1 and 2 of its SMILES, and one step's rate isn't a film's etch rate. The functionals' values are def2-TZVPD single points by PySCF 2.15.1, in SMD water unless another continuum is named, on B3LYP-D4's structures, which a learned potential proposed, and with B3LYP-D4's vibrations. Any CCSD(T) is Psi4 1.11's DLPNO, with MP2's correction to the basis limit and ωB97M-V's solvation. The separate reactants are the cluster alone, and the etchant with its waters, each at 1 mol/L but for water, which is pure. Every method's barrier is along the path whose top is the lowest found by ωB97M-V, though it may start from a minimum beside that path, and every method's highest free energy is on that same path, which needn't be the lowest by the other methods. These calculations missed their check against measurements. ωB97M-V's barriers are 13 kJ/mol (17%) off on average for molecules in water, and order 49 of 53 clearly different pairs rightly, but its differences are about as far off as the measured ones are large. Against films' etch rates it's 27 kJ/mol (30%) off for Si, Ge and their compounds, and 44 (54%) too low for metals' oxides. It orders only 24 of 35 clear pairs of films rightly, and wrongly makes nitride faster than silica in dilute HF, and Ge slower than Si in H₂O₂.", "A metal starts with at most four neighbours here, fewer than it has in many solids, and so may react far more easily than its film. Its levels include its uptake of water, which is taken to be fast, so they aren't like for like with a nonmetal's. It can take up only the case's own few waters, which it shares with any second metal, so it may still have too few.", "In our oxidations by peroxides, ωB97M-V is on average 14 kJ/mol (about 12% of the barrier) above CCSD(T) at 100 highest saddles whose O–O is over 1.7 Å, by up to 49, but on average level with it at 292 shorter ones. So a barrier with a long O–O is probably too high, and its choice between two mechanisms with unlike O–O lengths is unreliable.", "The products' complex is the lowest oxidised form that was found, which may lie further steps beyond the last saddle."], "members": [{"member": "Al(OH)₂(H₂O)–NH₂", "ωB97M-V": 150.7, "PBE0-D3(BJ)": 134.6, "r²SCAN-D4": 96.4, "LC-ωPBE-D3(BJ)": 175.5, "CCSD(T)": 152.7, "ωB97M-V in C-PCM": 138.2}, {"member": "Al(OH)₂(H₂O)–PH₂", "ωB97M-V": 42.3, "PBE0-D3(BJ)": 20.0, "r²SCAN-D4": 14.3, "LC-ωPBE-D3(BJ)": 53.3, "CCSD(T)": 49.3, "ωB97M-V in C-PCM": 30.0}, {"member": "Al(OH)₂(H₂O)–AsH₂", "ωB97M-V": 51.7, "PBE0-D3(BJ)": 34.2, "r²SCAN-D4": 3.2, "LC-ωPBE-D3(BJ)": 69.9, "ωB97M-V in C-PCM": 44.9}, {"member": "Al(OH)₂(H₂O)–SbH₂", "ωB97M-V": 35.6, "PBE0-D3(BJ)": 21.9, "r²SCAN-D4": 7.7, "LC-ωPBE-D3(BJ)": 54.1, "ωB97M-V in C-PCM": 27.0}], "agreement": {"margin": 4.0, "all methods": {"on_each_member's_sign": {"agree": 3, "disagree": 0, "too_close_to_tell": 1}, "on_each_pair's_order": {"agree": 3, "disagree": 2, "too_close_to_tell": 1}}, "PBE0-D3(BJ) against ωB97M-V": {"on_each_member's_sign": {"agree": 4, "disagree": 0}, "on_each_pair's_order": {"agree": 5, "disagree": 0, "too_close_to_tell": 1}, "mean_difference": -17.4, "mean_absolute_difference_as_percent_of_the_mean_size": 24.8, "mean_absolute_difference_in_changes_between_members_as_percent_of_their_mean_size": 7.7}, "r²SCAN-D4 against ωB97M-V": {"on_each_member's_sign": {"agree": 3, "disagree": 0, "too_close_to_tell": 1}, "on_each_pair's_order": {"agree": 4, "disagree": 2}, "mean_difference": -39.7, "mean_absolute_difference_as_percent_of_the_mean_size": 56.6, "mean_absolute_difference_in_changes_between_members_as_percent_of_their_mean_size": 28.1}, "LC-ωPBE-D3(BJ) against ωB97M-V": {"on_each_member's_sign": {"agree": 4, "disagree": 0}, "on_each_pair's_order": {"agree": 5, "disagree": 0, "too_close_to_tell": 1}, "mean_difference": 18.1, "mean_absolute_difference_as_percent_of_the_mean_size": 25.9, "mean_absolute_difference_in_changes_between_members_as_percent_of_their_mean_size": 11.8}, "ωB97M-V in C-PCM against ωB97M-V": {"on_each_member's_sign": {"agree": 4, "disagree": 0}, "on_each_pair's_order": {"agree": 5, "disagree": 0, "too_close_to_tell": 1}, "mean_difference": -10.1, "mean_absolute_difference_as_percent_of_the_mean_size": 14.3, "mean_absolute_difference_in_changes_between_members_as_percent_of_their_mean_size": 5.9}, "CCSD(T) against ωB97M-V": {"on_each_member's_sign": {"agree": 2, "disagree": 0}, "on_each_pair's_order": {"agree": 1, "disagree": 0}, "mean_difference": 4.5, "mean_absolute_difference_as_percent_of_the_mean_size": 4.7, "mean_absolute_difference_in_changes_between_members_as_percent_of_their_mean_size": 4.6}}}, {"quantity": "the free energy of the whole reaction with the neutral reagent, between separate molecules with no explicit water at 25 °C, in kJ/mol", "methods_and_checks": ["Each cluster is a free molecule, whose name gives the bond that breaks after a dash, or as atoms 1 and 2 of its SMILES, and one step's rate isn't a film's etch rate. The functionals' values are def2-TZVPD single points by PySCF 2.15.1, in SMD water unless another continuum is named, on B3LYP-D4's structures, which a learned potential proposed, and with B3LYP-D4's vibrations. Any CCSD(T) is Psi4 1.11's DLPNO, with MP2's correction to the basis limit and ωB97M-V's solvation. The separate reactants are the cluster alone, and the etchant with its waters, each at 1 mol/L but for water, which is pure.", "Against eight measured equilibria, ωB97M-V's net reactions are 28 kJ/mol (109%) too favourable for the four in which HF replaces a borate's OH, and 6 (47%) off on average for the rest."], "members": [{"member": "Al(OH)₂(H₂O)–NH₂", "note": "The form of [NH2][Al]([OH])([OH])<-[OH2] that is used has NH₃(Al) and OH(Al) in place of the named form's NH₂(Al) and OH₂(Al), since none was found that is clearly lower by ωB97M-V. The form of N[O][Al]([OH])([OH])<-[OH2] that is used has NH₃(O) and OH(Al) in place of the named form's NH₂(O) and OH₂(Al), since none was found that is clearly lower by ωB97M-V.", "ωB97M-V": -91.8, "PBE0-D3(BJ)": -93.1, "r²SCAN-D4": -90.1, "LC-ωPBE-D3(BJ)": -94.6, "CCSD(T)": -93.2, "ωB97M-V in C-PCM": -97.8}, {"member": "Al(OH)₂(H₂O)–PH₂", "ωB97M-V": -412.3, "PBE0-D3(BJ)": -393.4, "r²SCAN-D4": -402.6, "LC-ωPBE-D3(BJ)": -405.0, "CCSD(T)": -419.1, "ωB97M-V in C-PCM": -414.1}, {"member": "Al(OH)₂(H₂O)–AsH₂", "note": "The form of [OH][Al]([OH])(<-[OH2])[O][AsH2] that is used has OH(Al) and OH(Al)(As) in place of the named form's O(Al)(As) and OH₂(Al), since none was found that is clearly lower by ωB97M-V.", "ωB97M-V": -395.7, "PBE0-D3(BJ)": -373.9, "r²SCAN-D4": -382.8, "LC-ωPBE-D3(BJ)": -386.6, "CCSD(T)": -399.8, "ωB97M-V in C-PCM": -376.6}, {"member": "Al(OH)₂(H₂O)–SbH₂", "note": "The form of [OH][Al]([OH])(<-[OH2])[O][SbH2] that is used has OH(Al) and OH(Al)(Sb) in place of the named form's O(Al)(Sb) and OH₂(Al), since none was found that is clearly lower by ωB97M-V.", "ωB97M-V": -433.0, "PBE0-D3(BJ)": -410.6, "r²SCAN-D4": -425.5, "LC-ωPBE-D3(BJ)": -425.9, "CCSD(T)": -439.8, "ωB97M-V in C-PCM": -412.2}], "agreement": {"margin": 4.0, "all methods": {"on_each_member's_sign": {"agree": 4, "disagree": 0}, "on_each_pair's_order": {"agree": 5, "disagree": 0, "too_close_to_tell": 1}}, "PBE0-D3(BJ) against ωB97M-V": {"on_each_member's_sign": {"agree": 4, "disagree": 0}, "on_each_pair's_order": {"agree": 6, "disagree": 0}, "mean_difference": 15.5, "mean_absolute_difference_as_percent_of_the_mean_size": 4.8, "mean_absolute_difference_in_changes_between_members_as_percent_of_their_mean_size": 7.1}, "r²SCAN-D4 against ωB97M-V": {"on_each_member's_sign": {"agree": 4, "disagree": 0}, "on_each_pair's_order": {"agree": 6, "disagree": 0}, "mean_difference": 7.95, "mean_absolute_difference_as_percent_of_the_mean_size": 2.4, "mean_absolute_difference_in_changes_between_members_as_percent_of_their_mean_size": 3.4}, "LC-ωPBE-D3(BJ) against ωB97M-V": {"on_each_member's_sign": {"agree": 4, "disagree": 0}, "on_each_pair's_order": {"agree": 6, "disagree": 0}, "mean_difference": 5.18, "mean_absolute_difference_as_percent_of_the_mean_size": 2.0, "mean_absolute_difference_in_changes_between_members_as_percent_of_their_mean_size": 3.5}, "CCSD(T) against ωB97M-V": {"on_each_member's_sign": {"agree": 4, "disagree": 0}, "on_each_pair's_order": {"agree": 6, "disagree": 0}, "mean_difference": -4.78, "mean_absolute_difference_as_percent_of_the_mean_size": 1.4, "mean_absolute_difference_in_changes_between_members_as_percent_of_their_mean_size": 1.8}, "ωB97M-V in C-PCM against ωB97M-V": {"on_each_member's_sign": {"agree": 4, "disagree": 0}, "on_each_pair's_order": {"agree": 5, "disagree": 0, "too_close_to_tell": 1}, "mean_difference": 8.02, "mean_absolute_difference_as_percent_of_the_mean_size": 3.6, "mean_absolute_difference_in_changes_between_members_as_percent_of_their_mean_size": 9.7}}}]}